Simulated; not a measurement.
{"reaction": "GeMe3(NiPr2) → GeHMe3 + iPrN=CMe2", "what": "β-Hydride elimination from NiPr2 in (diisopropylamino)trimethylgermane, in the gas", "ligands": {"Me": "methyl", "NiPr2": "diisopropylamido"}, "about": "Each species is calculated as one uncharged molecule in vacuum, in its lowest form found, whatever its form in a real solid, liquid or vapour. Molecules are chosen to fill series, and some have never been made.", "series": ["β-Hydride elimination from NiPr2 in MMe3(NiPr2), in the gas", "β-Hydride elimination from X in GeMe3X, in the gas", "β-Hydride elimination from NiPr2 in Ge(NiPr2)Z3, in the gas"], "method": {"program": "The DFT code, in Gaussian basis sets, with all electrons and scalar relativity (X2C).", "structures": "Shapes, conformers and spins were searched with the learned potential OrbMol-v2. The lowest few of each spin were then relaxed in PBE0-D3(BJ), which also gave the harmonic vibrations. That used x2c-TZVPPall on C and H, and the energies' basis on other atoms.", "energies": "Single points on those structures, each with a search for lower electronic states, in x2c-TZVPPall (quadruple zeta from K on) with added diffuse functions, and with no counterpoise correction. Open shells are unrestricted, and so is a singlet where that lowers it. Each species has the spin that is lowest in ωB97M-V, which is the main method. ωB97M(2) is a double hybrid.", "CCSD(T)": "On restricted Hartree–Fock orbitals, in x2c-TZVPPall, plus MP2's change on going to x2c-QZVPPall with added diffuse functions. Hf to Hg instead have cc-pwCVTZ-PP and cc-pwCVQZ-PP, with core potentials. The valence is correlated, with any shells just under it, and the rest is frozen. It isn't extrapolated to a complete basis.", "thermal_terms": "An ideal gas at 1 bar, of rigid rotors with PBE0-D3(BJ)'s unscaled harmonic vibrations. The entropy of modes under about 100 cm⁻¹ is damped by Grimme's formula. Only one conformer counts, so entropies and free energies of floppy molecules are rough. All the methods share these terms, and the spin–orbit shift.", "charges_and_bond_orders": "Intrinsic charges and spin populations come from the DFT code's own form of intrinsic atomic orbitals, and bond orders are Wiberg–Mayer indices in similar orbitals.", "spin_orbit_coupling": "Only degenerate radicals' first-order lowering is counted, from their PBE0 orbitals, or for a free atom from the DFT code's built-in PBE atom."}, "check_against_measurements": "This kind of step is unchecked, as the check had no such case. On 16 measured enthalpies of reductive elimination (of H2, CH4, SiH4 or a halogen, mostly from groups 13 and 14), ωB97M-V is off by a mean of 11 kJ/mol (3.7%), and passes the marks that were set beforehand.", "check_of_the_search": "Of 139 random reactions that were searched again, with 2.5 times the effort and other random starts, 0 of 263 species and 2 of 32 saddles came out over 4 kJ/mol lower. The largest fall in a barrier was 41 kJ/mol (13%). The reaction enthalpies moved by a mean of 0.1 kJ/mol (0.04%). That leaves out 1 whose repeat hadn't ended.", "products_less_reactants": {"enthalpy_at_298_K_kJ_per_mol": {"ωB97M-V": 70.7, "PBE0-D3(BJ)": 71.9, "r²SCAN-D4": 61.5, "ωB97M(2)": 70.4, "CCSD(T)": 71.4}, "agreement": "The 5 values agree on its sign. They span 10 kJ/mol, or 15% of ωB97M-V's.", "its_parts_kJ_per_mol": {"ωB97M-V electronic energy": 86.8, "spin–orbit shift": 0.0, "PBE0-D3(BJ) zero-point energy": -18.1, "heating to 298 K": 2.0}, "PBE0-D3(BJ)_entropy_at_298_K_J_per_mol_K": 192, "ωB97M-V_Gibbs_energy_at_1_bar_kJ_per_mol": {"298 K": 13, "500 K": -26, "700 K": -64}, "D3(BJ)_dispersion's_part_of_PBE0's_value_kJ_per_mol": 29.3}, "barrier": {"path": "One step, in the reactant's spin, in which a hydrogen moves from the ligand's β carbon to the centre, through a four-membered ring. No other mechanism was searched, and one may be faster.", "search": "It's the lowest found in 24 tries with the learned potential OrbMol-v2, refined in PBE0-D3(BJ). Only the potential's own saddle, which lies close by, was followed downhill to both sides.", "check_against_measurements": "This reaction counts as unchecked, as the check had too few cases like it. A check on 9 measured activation energies (of β-hydride elimination from alkyls of B, Al and Ga, and of the decay of SiH4, Si2H6 and GeH4) missed its marks, as only 5 gave a saddle in PBE0. With ωB97M-V added for such saddles, 9 of the same cases give one, and ωB97M-V is off by a mean of 10 kJ/mol (6.3%), and most on Si2H6, whose saddle lies under its products. Its changes between like molecules are 83% off, and too few are clear for a verdict.", "from_the_separate_reactants_to_the_saddle_without_tunnelling": {"enthalpy_at_298_K_kJ_per_mol": {"ωB97M-V": 294.5, "PBE0-D3(BJ)": 283.9, "r²SCAN-D4": 271.2, "ωB97M(2)": 296.8, "CCSD(T)": 297.6}, "agreement": "The 5 values agree on its sign. They span 26 kJ/mol, or 9% of ωB97M-V's.", "its_parts_kJ_per_mol": {"ωB97M-V electronic energy": 313.1, "spin–orbit shift": 0.0, "PBE0-D3(BJ) zero-point energy": -18.4, "heating to 298 K": -0.2}, "PBE0-D3(BJ)_entropy_at_298_K_J_per_mol_K": -2, "ωB97M-V_Gibbs_energy_at_1_bar_kJ_per_mol": {"298 K": 295, "500 K": 296, "700 K": 297}, "D3(BJ)_dispersion's_part_of_PBE0's_value_kJ_per_mol": 1.0}, "saddle_in_PBE0-D3(BJ)": {"imaginary_wavenumber_cm⁻¹": 822, "breaking": [{"bond": "C–H", "length_Å": 1.423, "order": 0.4}, {"bond": "Ge–N", "length_Å": 2.353, "order": 0.24}], "forming": [{"bond": "Ge–H", "length_Å": 1.737, "order": 0.36}], "moving_hydrogen's_intrinsic_charge_e": -0.08, "centre's_intrinsic_charge_e": 1.1, "atoms_Å": "Ge 0.000 0.000 0.000; C -0.437 -1.935 0.100; H -0.800 -2.178 1.103; H 0.457 -2.531 -0.092; H -1.199 -2.198 -0.634; C -1.649 1.022 -0.021; H -1.554 1.947 -0.583; H -1.918 1.264 1.009; H -2.438 0.410 -0.457; C 1.225 0.232 1.498; H 0.825 -0.308 2.361; H 2.198 -0.185 1.243; H 1.350 1.288 1.721; C 0.678 0.973 -3.446; C 1.200 0.671 -2.055; C 2.310 -0.360 -2.081; N 1.328 1.610 -1.087; C 0.833 2.952 -1.290; C 0.693 3.629 0.066; C 1.774 3.788 -2.156; H -0.178 1.644 -3.429; H 0.398 0.052 -3.957; H 1.478 1.447 -4.020; H 0.146 -0.223 -1.716; H 2.016 -1.267 -2.614; H 2.629 -0.614 -1.070; H 3.167 0.092 -2.588; H -0.160 2.971 -1.776; H 0.355 4.662 -0.043; H -0.016 3.106 0.709; H 1.662 3.635 0.570; H 2.767 3.803 -1.700; H 1.874 3.383 -3.163; H 1.417 4.818 -2.244"}}, "rates": {"method": "Transition-state theory for this one path, with no tunnelling or recrossing. It's capped where the step or its reverse would outrun the collisions of hard spheres 5 Å across. It's the forward rate alone, in the high-pressure limit, so a small molecule at a reactor's pressure can be far slower, and a surface far faster. The rates aren't checked against measurements, and an error of 10 kJ/mol changes one 8-fold at 300 °C. The methods share their entropies, whose error can be tenfold too, and isn't in the spread.", "200 °C": {"log10_of_the_rate_per_s": {"ωB97M-V": -19.7, "PBE0-D3(BJ)": -18.5, "r²SCAN-D4": -17.1, "ωB97M(2)": -19.9, "CCSD(T)": -20.0}, "spread_across_methods_in_powers_of_ten": 2.9, "in_ωB97M-V": {"set_by": "the saddle", "ΔH_kJ_per_mol": 294, "log10_of_the_prefactor_of_exp(−ΔH/RT)_per_s": 12.9}}, "300 °C": {"log10_of_the_rate_per_s": {"ωB97M-V": -13.9, "PBE0-D3(BJ)": -12.9, "r²SCAN-D4": -11.8, "ωB97M(2)": -14.1, "CCSD(T)": -14.2}, "spread_across_methods_in_powers_of_ten": 2.4, "in_ωB97M-V": {"set_by": "the saddle", "ΔH_kJ_per_mol": 295, "log10_of_the_prefactor_of_exp(−ΔH/RT)_per_s": 12.9}}, "400 °C": {"log10_of_the_rate_per_s": {"ωB97M-V": -9.9, "PBE0-D3(BJ)": -9.0, "r²SCAN-D4": -8.1, "ωB97M(2)": -10.1, "CCSD(T)": -10.1}, "spread_across_methods_in_powers_of_ten": 2.0, "in_ωB97M-V": {"set_by": "the saddle", "ΔH_kJ_per_mol": 294, "log10_of_the_prefactor_of_exp(−ΔH/RT)_per_s": 13.0}}}, "species": [{"species": "GeMe3(NiPr2)", "name": "(diisopropylamino)trimethylgermane", "formula": "C9H23GeN", "spin": "singlet", "starts_relaxed": {"by the learned potential": 32, "by DFT, until clearly higher": 1}, "in_PBE0-D3(BJ)": {"bonds_to_the_centre": [{"ligand": "Me", "count": 3, "distances_Å": {"Ge–C": 1.95}, "bond_order": 0.9, "relaxed_force_constant_N_per_m": 256, "ligand's_intrinsic_charge_e": -0.25}, {"ligand": "NiPr2", "count": 1, "distances_Å": {"Ge–N": 1.847}, "bond_order": 0.86, "relaxed_force_constant_N_per_m": 314, "ligand's_intrinsic_charge_e": -0.32}], "angles_degrees": {"C–Ge–C": [108, 109], "C–Ge–N": [107, 111, 113]}, "centre's_charge_e": {"intrinsic": 1.09, "Bader": 1.76}, "dipole_moment_D": 0.29, "highest_filled_level_eV": -5.67, "orbital_gap_eV": 5.41, "zero_point_energy_kJ_per_mol": 801.3, "entropy_at_298_K_J_per_mol_K": 543, "strongest_harmonic_infrared_bands_[cm⁻¹,km/mol]": [[836, 150], [1230, 131], [3044, 82], [3117, 83], [3125, 90]], "atoms_Å": "Ge 0.000 0.000 0.000; C 0.406 -1.905 0.100; H 0.058 -2.290 1.060; H 1.482 -2.070 0.030; H -0.090 -2.471 -0.688; C -1.929 0.210 -0.263; H -2.205 1.263 -0.309; H -2.473 -0.257 0.560; H -2.239 -0.270 -1.193; C 0.507 0.826 1.691; H -0.065 0.349 2.489; H 1.568 0.674 1.888; H 0.295 1.894 1.713; C -0.001 0.395 -3.682; C 0.998 -0.094 -2.633; C 2.398 -0.208 -3.227; N 0.992 0.683 -1.400; C 1.307 2.099 -1.534; C 0.114 3.021 -1.303; C 2.490 2.506 -0.664; H -1.012 0.428 -3.272; H -0.005 -0.267 -4.551; H 0.251 1.397 -4.036; H 0.696 -1.109 -2.358; H 2.395 -0.860 -4.104; H 3.090 -0.618 -2.490; H 2.780 0.765 -3.545; H 1.619 2.253 -2.572; H 0.386 4.064 -1.485; H -0.715 2.761 -1.963; H -0.243 2.955 -0.272; H 2.250 2.413 0.397; H 3.349 1.866 -0.870; H 2.775 3.544 -0.852"}}, {"species": "GeHMe3", "name": "trimethylgermane", "formula": "C3H10Ge", "spin": "singlet", "starts_relaxed": {"by the learned potential": 16, "by DFT, until clearly higher": 1}, "in_PBE0-D3(BJ)": {"bonds_to_the_centre": [{"ligand": "H", "count": 1, "distances_Å": {"Ge–H": 1.539}, "bond_order": 0.93, "relaxed_force_constant_N_per_m": 255, "ligand's_intrinsic_charge_e": -0.12}, {"ligand": "Me", "count": 3, "distances_Å": {"Ge–C": 1.95}, "bond_order": 0.93, "relaxed_force_constant_N_per_m": 259, "ligand's_intrinsic_charge_e": -0.25}], "angles_degrees": {"C–Ge–C": [110], "C–Ge–H": [109]}, "centre's_charge_e": {"intrinsic": 0.86, "Bader": 1.55}, "dipole_moment_D": 0.51, "highest_filled_level_eV": -8.25, "orbital_gap_eV": 8.06, "zero_point_energy_kJ_per_mol": 308.7, "entropy_at_298_K_J_per_mol_K": 348, "strongest_harmonic_infrared_bands_[cm⁻¹,km/mol]": [[601, 93], [845, 185], [863, 59], [2094, 179], [3147, 56]], "atoms_Å": "Ge 0.000 0.000 0.000; H 0.802 0.991 -0.862; C -1.352 0.980 1.007; H -0.884 1.719 1.659; H -1.932 0.293 1.624; H -2.035 1.498 0.332; C -0.859 -1.306 -1.164; H -1.434 -2.017 -0.569; H -0.113 -1.858 -1.738; H -1.536 -0.812 -1.862; C 1.216 -0.905 1.227; H 0.664 -1.613 1.847; H 1.983 -1.451 0.678; H 1.708 -0.184 1.881"}}, {"species": "iPrN=CMe2", "name": "N-isopropyl-2-propanimine", "formula": "C6H13N", "smiles": "CC(C)=NC(C)C", "spin": "singlet"}], "run_times": ["search over shapes, conformers and spins, with the learned potential OrbMol-v2, 3 runs (14 to 34 atoms): 31 to 336 s each on 4 vCPUs (AMD EPYC).", "PBE0-D3(BJ) relaxations and vibrations, in the DFT code (34 atoms): 331 s on 16 vCPUs (AMD EPYC).", "single points in four functionals, with PBE0's charges and bond orders, in the DFT code, 2 runs (34 atoms): 206 to 244 s each on 16 vCPUs (AMD EPYC).", "PBE0-D3(BJ) relaxations and vibrations, in the DFT code (14 atoms): 91 s on 4 vCPUs (AMD EPYC).", "single points in four functionals, with PBE0's charges and bond orders, in the DFT code (14 atoms): 69 s on 4 vCPUs (AMD EPYC).", "PBE0-D3(BJ) relaxations and vibrations, in the DFT code (20 atoms): 37 s on 8 vCPUs (AMD EPYC).", "single points in four functionals, with PBE0's charges and bond orders, in the DFT code (20 atoms): 65 s on 8 vCPUs (AMD EPYC).", "CCSD(T) in a triple-zeta basis, and MP2 in a quadruple-zeta one, in the DFT code, 2 runs (34 atoms): 71 to 77 s each on one H200.", "CCSD(T) in a triple-zeta basis, and MP2 in a quadruple-zeta one, in the DFT code, 2 runs (14 to 20 atoms): 48 to 142 s each on 16 vCPUs (AMD EPYC).", "search for the saddle point, with the learned potential OrbMol-v2 (34 atoms): 1,236 s on 4 vCPUs (AMD EPYC).", "PBE0-D3(BJ) saddle search and vibrations, in the DFT code (34 atoms): 216 s on 16 vCPUs (AMD EPYC)."]}